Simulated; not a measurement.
{"formula": "Ba2Sr2Bi2S", "space_group": "I4/mmm", "property": "spin–orbit splittings at the band edges", "method": {"name": "r²SCAN with spin–orbit coupling", "program": "dft", "known_error": "In our tests on 11 semiconductors with no atom heavier than tellurium, r²SCAN's split-off energies were typically 5% under the measured ones (in Carrier and Wei, arXiv:cond-mat/0403409), while its gaps are usually too narrow, and its spin splittings have had only one test against measurement (Sakano et al., arXiv:1205.3005)."}, "notes": ["The bands, and so the gap, were made self-consistent with spin–orbit coupling, with no atom moved.", "The crystal has an inversion, which with time reversal keeps every level twofold, so no band's spins are split.", "Coordinates of k are in the reciprocal axes of the conventional cell.", "The remaining notes are on the crystal's structure and ground state.", "The ground state's two gaps alone don't show whether spin–orbit coupling has inverted the bands.", "Without spin–orbit coupling, the gap in r²SCAN+rVV10 of a compound of Pb, Bi or Po can be far wider than the real one, as it is in PbTe and Bi₂Te₃.", "With spin–orbit coupling a gap in r²SCAN+rVV10 is usually too narrow, unless the bands are inverted, so it needn't be nearer the real one than the gap without."], "caution": "Some of these results are doubtful; see the notes after them.", "structure": {"cell": {"a": 5.515, "c": 18.292}, "sites": [["Ba", "4e", 0, 0, 0.1749], ["Sr", "4c", 0, 0.5, 0], ["Bi", "4e", 0, 0, 0.3694], ["S", "2a", 0, 0, 0]], "relaxed_in": "r²SCAN+rVV10", "starting_structure": "a calculated one from the Alexandria database"}, "values": {"r²SCAN_gap_without_the_coupling_eV": 0.89, "r²SCAN_gap_with_the_coupling_eV": 0.47, "valence_top_at": "Γ", "conduction_bottom_at": "zone-boundary point k = (0, 0, 1)", "valence_spin_splitting_meV": 0, "valence_spin_splitting_coefficient_α_eV_Å": 0, "conduction_spin_splitting_meV": 0, "conduction_spin_splitting_coefficient_α_eV_Å": 0}, "ground_state": {"method": "r²SCAN+rVV10", "program": "dft", "energy_above_hull_meV_per_atom": 17, "magnetic_order": "none"}, "notes_on_the_results": {"notes": ["In so narrow a gap the coupling may have inverted the bands, which this calculation doesn't check.", "Without the coupling, neither edge is a threefold level that lies clear of the other bands, so no split-off energy is given."]}, "run_times": {"this_property": ["r²SCAN single point, 2 runs (7 atoms): 9 s (32 k-points) and 13 s (147 k-points) on 4 vCPUs (AMD EPYC).", "r²SCAN single point with band energies, 4 runs (7 atoms, 100 k-points): from 12 s (bands at 6 k-points) to 22 s (bands at 59 k-points) on 4 vCPUs (AMD EPYC), summing to 60 s.", "r²SCAN+SOC single point with band energies (7 atoms, 75 k-points, with a search for the band edges over many further k-points): 26 s on 16 vCPUs (Intel Xeon).", "Together these used 12 vCPU-minutes."]}}